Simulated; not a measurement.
{"formula": "EuSnI4", "space_group": "P2/m", "property": "Bader charges", "method": {"name": "r²SCAN+rVV10, with Bader's analysis of the density", "program": "our DFT code", "known_error": "In our tests on over 100 crystals, our DFT code's and VASP's mean charges of an element differed by 0.01 e in the median, and by about 0.3 e at most, in perchlorates, where our DFT code's match a calculation with all the electrons."}, "notes": ["Sites are numbered by element in the order of the structure's list, and are given only where an element's atoms differ by 0.05 e or more.", "A Bader charge is not an oxidation state: in a salt it's usually smaller, and in an alloy it also counts how the atoms share the space.", "Our own script averages the atoms' charges, and gives any maximum of the density on a bond between two like atoms of a non-metal or metalloid to those atoms.", "The values leave out spin–orbit coupling.", "The remaining notes are on the crystal's structure and ground state.", "r²SCAN can make the volume of a compound of divalent Eu 5% too small.", "r²SCAN puts europium's filled 4f states too high, so the real gap may be much wider than r²SCAN's.", "With spin–orbit coupling a gap in r²SCAN+rVV10 is usually too narrow, so it needn't be nearer the real one than the gap without.", "r²SCAN+rVV10 can choose the wrong magnetic order, or give one to a crystal that really has none."], "caution": "The crystal's structure or ground state is in some doubt; see the notes after the results.", "structure": {"cell": {"a": 6.978, "b": 4.557, "c": 7.949, "beta": 90.3}, "sites": [["Eu", "1a", 0, 0, 0], ["Sn", "1f", 0, 0.5, 0.5], ["I", "2m", 0.26, 0, 0.337], ["I", "2n", 0.2631, 0.5, 0.8296]], "relaxed_in": "r²SCAN+rVV10", "starting_structure": "a calculated one from the Alexandria database"}, "values": {"mean_charges_e": {"Eu": 1.46, "Sn": 0.97, "I": -0.61}, "charges_of_unlike_sites_e": {"I1": -0.57, "I2": -0.65}, "mean_basin_volumes_Å3": {"Eu": 22.1, "Sn": 25.3, "I": 50.9}}, "ground_state": {"method": "r²SCAN+rVV10", "program": "our DFT code", "energy_above_hull_meV_per_atom": 5, "magnetic_order": "ferromagnetic", "kind_of_order_is_decided_in_this_method": false}, "notes_on_the_results": {"notes": ["The remaining notes are on the crystal's structure and ground state.", "The magnetic order is undecided, since the lowest states are too close to rank with confidence."]}, "run_times": {"this_property": ["Our DFT code, r²SCAN+rVV10 single point with Bader charges (6 atoms, 144 k-points, spin-polarised): 31 s on 16 vCPUs (AMD EPYC)."]}}